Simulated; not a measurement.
{"what": "The least recoil energy that knocks HfF(OH₂) off a surface, as in sputtering and in the ion step of plasma atomic layer etching", "surface": "a rearranged form of amorphous HfO₂ with F, then modified (added HF: 6 in the cell, or 5.0 per nm²)", "kick": "It's given to the group HfF(OH₂), led by its Hf, along the outward normal. All its atoms get the same velocity, whereas a real collision usually hits one. Of a recoil of the Hf alone, only 83% would be the motion of the group as a whole, so its threshold could be quite different.", "series": "Other records change the material, its ending, the modifier, its coverage, the kicked atoms or the angle.", "method": "Born–Oppenheimer molecular dynamics in plane-wave PAW DFT, with r²SCAN in VASP, a cutoff of 400 eV and no dipole correction. It has Γ alone, Gaussian smearing of 0.08 eV, whose free energy it follows, and the PAW files F, H, Hf_pv and O.", "search": "The kicked atoms are given one common velocity, and the rest start still, at 0 K. Velocity Verlet moves them on VASP's forces, with no thermostat and a time step that keeps each move under about 0.1 Å. As bonds stretch, the electrons are solved again from spin-polarised starts, and a lower state is taken. A trial near the threshold then goes back to about where that state became the lower. The energy that it still gains is added to the outward motion of the kicked atoms and their ligands. A trial ends once the leading atom has turned back, or has come clear, with whatever it carries, by 2.5 Å more than the covalent radii's sum and at least 4 Å, or by 0.8 Å less once it's over the whole slab and pulled by under 0.2 eV/Å. One that does neither in 1.6 ps or 700 steps, or that nears the slab's next image, counts as not leaving. One that is clear counts as leaving if it has energy to spare. That is its kinetic energy along the normal, less the binding that remains and the numerical drift of the total energy, of which a hot molecule, or one with atoms that weren't kicked, is charged only its rise's share. The binding comes from the slab and the fragment calculated apart, each neutral and as it stands. Kicks are tried until one that takes it off and one that doesn't lie within 6%. That assumes that a stronger kick never does less, which can fail where the atom runs into others or can take them with it. Where that seemed likely, a weaker kick was tried too.", "limits": "This is one site and one direction, and counts only the first flight. What leaves is taken to be neutral, and the electrons stay in their lowest state that was found. Their total spin is free to change, which a real flight may be too quick for, and would then cost more. There are no vibrations, which would spread the threshold, and no spin–orbit coupling, which would lower it for a heavy open-shell atom. It isn't the ion energy at which sputtering begins, since an ion passes on only part of its energy, and that has to be turned outwards.", "check_against_measurements": "Three thresholds in r²SCAN were checked against electron-beam damage. A threshold's largest part is the energy to free an atom, which was checked by 24 elements' cohesive energies, without zero-point or spin–orbit terms. In r²SCAN those are a mean of 0.36 eV (6%) off, and the differences between elements 0.51 eV (25%), of which 94% have the right sign. The three thresholds meet the marks that were set beforehand, and those differences miss theirs, of 20%. Neither check has a surface of this sort, so it's unchecked.", "slab": "Hf₂₈F₁₄H₁₂O₅₅, over 119 Å². The slab was cut from a glass that the learned potential PET-MAD-S 1.6 quenched from the melt, and that r²SCAN+rVV10 relaxed to zero stress. Its lower part is held, and carries three split water molecules. That potential placed the water, and annealed the slab, and r²SCAN+rVV10 then chose among several forms. The top's F atoms took the places of the hydroxyls from four split water molecules. This is one patch of 1.2 nm² of one glass, whose sites differ from each other and from other patches'. All that, and any count in its name, describes the surface as it was first made. A further search with nothing added, on learned potentials and then in DFT, found a rearranged form, which is the start here. Its energy against the first, in eV a cell, is -0.29 in r²SCAN+rVV10, -0.28 in RPBE and -0.23 in rev-vdW-DF2. Back bonds broken: 5 Hf–F and 4 Hf–O. New ones: 3 Hf–O and 4 Hf–F. A real surface needn't have this form. The modified layer is the lowest, in r²SCAN+rVV10 in our DFT code, of those that learned potentials proposed after 8,682 trial structures. A plasma leaves a layer that is less ordered, and often thicker. Its lattice is r²SCAN+rVV10's, from our DFT code. Its free atoms were relaxed in r²SCAN in VASP, to a largest force of 0.04 eV/Å.", "threshold_in_r²SCAN": {"eV": 5.01, "between_eV": [4.965, 5.238], "found": "where the spare energy vanishes, by interpolation", "the_Hf_leaves_just_above_it_as": "HfF₄(OH₂)"}, "the_kicked_atoms": {"about": "In r²SCAN, before the kick. Bonds are judged by distance, up to 1.25 times the covalent radii's sum, but none is counted between a compound's cations, and only one for an H on a non-metal. Bader's charges scatter by about 0.1 e between like atoms.", "kicked_mass_Da": 215.5, "depth_of_the_Hf_under_the_highest_atom_Å": 1.56, "bonds_to_the_rest_Å": {"Hf–F": [1.92, 2.08, 2.11, 2.18, 2.19]}, "bonds_within_the_group_Å": {"Hf–O": [2.2], "Hf–F": [1.88], "O–H": [0.97, 0.99]}, "Bader_charges_e": {"the_kicked_Hf": 2.77, "the_whole_group": 2.2, "mean_of_the_atoms_that_hold_it": {"F": -0.74}}, "the_slab's_gap_on_these_k_points_eV": 4.46}, "frozen_removal_energy": {"about": "The energy to take the kicked atoms far away with every atom frozen, theirs and the slab's, as single points on the r²SCAN structure. The slab and the free atoms are each neutral, and each the lowest that a few starting spins led to. The other methods start from r²SCAN's electronic states, and only rVV10 has long-range dispersion. Nothing relaxes, so it's more than a desorption energy.", "eV": {"r²SCAN": 22.67, "r²SCAN+rVV10": 23.0, "PBEsol": 21.95, "RPBE": 19.91, "HSE06": 23.17}, "the_methods": "agree that it costs energy", "spread_eV": 3.26, "spread_%_of_r²SCAN's": 14.4, "moments_in_r²SCAN_μB": {"free HfF(OH₂)": 1, "the slab that is left": 2.98}}, "trials_in_r²SCAN": [{"kick_eV": 4.22, "outcome": "the Hf was still attached when the time ran out", "after_fs": 1051, "steps_calculated": 701, "highest_rise_of_the_group's_centre_Å": 2.82, "drift_of_the_total_energy_%_of_the_kick": 35.0}, {"kick_eV": 4.965, "outcome": "HfF₄(OH₂) comes clear, but would fall back", "after_fs": 823, "steps_calculated": 549, "highest_rise_of_the_group's_centre_Å": 5.42, "binding_that_remains_eV": 0.26, "spare_eV": -0.06, "drift_of_the_total_energy_%_of_the_kick": 19.0}, {"kick_eV": 5.238, "outcome": "HfF₄(OH₂) leaves", "after_fs": 576, "steps_calculated": 384, "highest_rise_of_the_group's_centre_Å": 4.5, "binding_that_remains_eV": 0.1, "spare_eV": 0.27, "drift_of_the_total_energy_%_of_the_kick": 13.7}, {"kick_eV": 6.918, "outcome": "HfF₄(OH₂) leaves", "after_fs": 184, "steps_calculated": 123, "highest_rise_of_the_group's_centre_Å": 2.67, "kinetic_energy_along_the_normal_eV": 1.92, "binding_that_remains_eV": 0.25, "spare_eV": 1.6, "drift_of_the_total_energy_%_of_the_kick": 4.0}, {"kick_eV": 11.53, "outcome": "HfF₄(OH₂) leaves", "after_fs": 136, "steps_calculated": 91, "highest_rise_of_the_group's_centre_Å": 2.98, "kinetic_energy_along_the_normal_eV": 5.44, "binding_that_remains_eV": 0.14, "spare_eV": 5.17, "drift_of_the_total_energy_%_of_the_kick": 3.1}, {"kick_eV": 19.22, "outcome": "HfF₄(OH₂) leaves", "after_fs": 93, "steps_calculated": 62, "highest_rise_of_the_group's_centre_Å": 2.87, "kinetic_energy_along_the_normal_eV": 10.86, "binding_that_remains_eV": 0.19, "spare_eV": 10.51, "drift_of_the_total_energy_%_of_the_kick": 1.7}, {"kick_eV": 32.04, "outcome": "HfF₃(OH₂) leaves", "after_fs": 113, "steps_calculated": 93, "highest_rise_of_the_group's_centre_Å": 4.62, "kinetic_energy_along_the_normal_eV": 18.73, "binding_that_remains_eV": 1.85, "spare_eV": 16.82, "gained_by_changes_of_spin_state_eV": 0.03, "drift_of_the_total_energy_%_of_the_kick": 0.4}], "the_slowest_flight_that_left": {"about": "In r²SCAN, after the kick of 5.238 eV. The rise, the kinetic energy and the pull are along the normal, for the centre of mass of the kicked atoms with any ligands that hung on them, less any that have broken away. Their moment is that within the PAW spheres, which hold only part of it.", "columns": ["fs", "rise_Å", "kinetic_energy_eV", "the_cell's_potential_energy_eV", "pull_back_eV_per_Å", "moment_μB"], "rows": [[26.8, 0.5, 3.42, 1.41, 4.36, 0.0], [64.3, 1.01, 1.48, 2.38, 1.74, 0.0], [113.8, 1.51, 1.03, 3.35, 1.2, 0.0], [173.8, 2.0, 0.62, 3.84, 0.98, 0.0], [251.8, 2.5, 0.44, 3.75, -0.26, 0.0], [329.8, 3.0, 0.52, 3.61, 0.34, 0.0], [415.3, 3.51, 0.36, 3.51, -0.44, 0.0], [496.3, 4.0, 0.52, 3.77, 0.38, 0.0]], "hardest_pull_eV_per_Å": 4.57, "at_a_rise_of_Å": 0.62, "as_HfF₄(OH₂)_comes_clear": {"angle_from_the_normal_deg": 27, "kinetic_energy_of_its_sideways_motion_eV": 0.12, "kinetic_energy_of_its_rotation_and_vibration_eV": 0.48, "kinetic_energy_of_the_slab_eV": 0.84, "largest_move_of_an_atom_of_the_slab_Å": 2.64}}, "tests_of_the_method": {"The frozen removal energy in r²SCAN on a shifted 2×2 mesh": {"eV": 22.69, "difference_eV": 0.02, "difference_%": 0.1}, "The frozen removal energy in r²SCAN with harder or semicore PAW files at 600 eV": {"eV": 22.51, "difference_eV": -0.16, "difference_%": -0.7}}, "structure": {"about": "In Å, with atoms counted from 0.", "cell": [[11.045, 0.0, 0.0], [-0.301, 10.819, 0.0], [0.0, 0.0, 27.0]], "symbols": ["O", "O", "O", "Hf", "Hf", "O", "O", "O", "Hf", "O", "Hf", "Hf", "O", "O", "O", "O", "O", "Hf", "O", "Hf", "Hf", "O", "O", "O", "O", "O", "O", "Hf", "O", "O", "Hf", "O", "Hf", "Hf", "O", "Hf", "O", "O", "O", "Hf", "O", "H", "H", "O", "H", "H", "O", "H", "H", "O", "Hf", "O", "O", "O", "O", "O", "Hf", "Hf", "O", "O", "Hf", "O", "O", "Hf", "O", "O", "O", "O", "Hf", "O", "Hf", "O", "Hf", "O", "O", "O", "O", "Hf", "Hf", "Hf", "Hf", "O", "O", "F", "O", "Hf", "O", "O", "F", "O", "Hf", "F", "F", "H", "F", "F", "F", "H", "F", "F", "F", "F", "F", "H", "H", "H", "H", "F", "F"], "positions": [[4.261, 1.958, 4.916], [9.528, 8.735, 4.066], [10.165, 4.413, 4.75], [1.026, 4.792, 4.981], [-0.088, 9.996, 4.558], [4.146, 7.474, 2.655], [6.901, 8.256, 4.61], [1.971, 3.436, 3.627], [3.057, 7.979, 4.209], [5.046, 4.194, 6.951], [2.333, 1.742, 4.914], [5.618, 2.347, 6.356], [9.872, 0.572, 5.287], [7.57, 2.533, 5.751], [1.544, 9.102, 3.87], [0.983, 5.385, 6.872], [2.018, 6.307, 4.3], [8.725, 8.243, 5.782], [9.403, 6.454, 6.39], [8.717, 4.309, 6.109], [5.617, 9.168, 6.042], [10.53, 9.066, 6.431], [4.279, 2.08, 8.061], [5.564, 0.263, 6.567], [1.72, 0.124, 5.932], [3.958, 7.954, 6.117], [6.887, 7.56, 6.973], [8.797, 1.012, 6.78], [7.66, 9.826, 6.836], [9.74, 2.813, 7.216], [-0.152, 6.857, 7.828], [7.726, 4.499, 7.956], [0.732, 10.249, 7.7], [0.517, 3.438, 7.92], [1.548, 3.061, 6.13], [6.206, 5.764, 7.69], [1.466, 8.172, 7.661], [6.846, 1.814, 8.203], [5.192, 9.052, 8.168], [3.387, 7.977, 8.179], [6.962, 5.309, 5.578], [6.879, 6.044, 4.958], [6.892, 8.544, 3.691], [1.034, 0.885, 3.479], [0.503, 1.544, 3.021], [2.618, 3.776, 3.006], [4.565, 9.685, 4.312], [4.377, 10.627, 4.22], [3.936, 6.808, 2.0], [4.174, 6.159, 8.332], [3.974, 3.921, 8.742], [9.422, 8.095, 8.787], [9.987, 0.17, 8.207], [10.388, 5.109, 8.738], [5.771, 4.426, 9.575], [2.772, 10.157, 8.575], [5.274, 0.328, 8.66], [7.358, 8.702, 8.797], [1.003, 1.479, 8.318], [3.889, 2.982, 10.632], [7.496, 3.161, 9.589], [-0.017, 3.092, 10.141], [0.477, 6.953, 10.151], [5.005, 6.514, 13.47], [6.781, 6.857, 9.419], [0.435, 9.871, 9.714], [4.406, 0.32, 10.46], [6.712, 10.458, 9.624], [10.733, 1.03, 9.93], [8.262, 4.767, 10.687], [10.294, 5.049, 10.747], [8.834, 1.784, 10.147], [2.276, 10.27, 10.672], [2.066, 4.02, 9.141], [6.456, 2.071, 10.985], [7.959, 8.602, 10.861], [3.135, 8.206, 10.36], [10.069, 8.569, 10.706], [7.488, 6.625, 11.332], [7.859, 0.418, 11.321], [4.714, 1.665, 12.008], [1.531, 1.178, 10.988], [9.518, 10.513, 11.261], [6.23, 0.078, 12.508], [1.026, 4.875, 11.753], [1.927, 3.19, 11.087], [9.5, 6.779, 11.629], [5.803, 4.863, 14.682], [3.381, 0.023, 12.564], [1.002, 8.897, 11.926], [1.836, 6.773, 11.743], [3.535, 5.279, 13.59], [3.372, 7.672, 12.892], [5.602, 4.77, 10.488], [2.885, 2.574, 12.803], [5.439, 2.501, 13.632], [0.93, 6.86, 13.438], [3.995, 8.046, 10.81], [9.81, 3.622, 12.536], [5.927, 5.24, 11.963], [8.559, 1.648, 12.826], [7.173, 6.788, 13.377], [3.363, 5.68, 11.012], [6.716, 4.914, 14.992], [5.626, 3.94, 14.356], [9.23, 2.776, 12.664], [0.986, 9.002, 12.891], [5.111, 7.562, 15.028], [5.559, 7.63, 11.769]], "held_atoms": [0, 1, 2, 3, 4, 5, 6, 7, 8, 9, 10, 11, 12, 13, 14, 15, 16, 17, 18, 19, 20, 21, 22, 23, 24, 25, 26, 27, 28, 29, 30, 31, 32, 33, 34, 35, 36, 37, 38, 39, 40, 41, 42, 43, 44, 45, 46, 47, 48], "kicked_atoms": [63, 87, 103, 104, 107], "direction_of_the_kick": [0, 0, 1], "moves_of_over_0.2_Å_by_the_end_of_the_trial_at_5.238_eV": {"Hf 63": [-0.14, -1.22, 4.79], "O 87": [-1.6, 1.48, 1.23], "Hf 90": [0.17, -0.07, -0.3], "F 91": [-0.17, -1.21, 4.44], "F 92": [1.51, -0.47, 5.46], "H 93": [-0.18, 0.32, -0.16], "F 96": [1.61, 0.07, -0.21], "F 99": [1.83, 1.26, 1.43], "F 101": [-0.92, -2.03, 3.74], "F 102": [0.17, -0.1, -0.09], "H 103": [-1.81, 1.09, 0.36], "H 104": [-1.18, 3.32, 1.77], "F 107": [0.65, -2.67, 4.88], "F 108": [0.05, -0.53, -0.01]}}, "run_times": ["r²SCAN relaxation in VASP (109 atoms): 391 s on 32 vCPUs (AMD EPYC).", "single point in VASP (r²SCAN), 12 runs (101 to 109 atoms): 74 to 2,393 s each on 32 vCPUs (AMD EPYC).", "single points of a free atom or molecule in VASP, in several spin states (r²SCAN), 8 runs (5 to 8 atoms): 206 to 680 s each on 16 vCPUs (AMD EPYC, Intel Xeon).", "a leg of a r²SCAN trajectory in VASP, 21 runs (109 atoms): 777 to 5,841 s each on 32 vCPUs (AMD EPYC, Intel Xeon).", "single points in VASP (r²SCAN, r²SCAN+rVV10, PBEsol, RPBE), 2 runs (104 to 109 atoms): 235 to 1,061 s each on 32 vCPUs (AMD EPYC).", "single points of a free atom or molecule in VASP, in several spin states (r²SCAN, r²SCAN+rVV10, PBEsol, RPBE) (5 atoms): 576 s on 16 vCPUs (AMD EPYC).", "r²SCAN single point in VASP, with Bader's charges by critic2 (109 atoms): 94 s on 32 vCPUs (AMD EPYC).", "single points in VASP (r²SCAN, HSE06), 2 runs (104 to 109 atoms): 789 to 6,531 s each on 32 vCPUs (AMD EPYC, Intel Xeon).", "single points of a free atom or molecule in VASP, in several spin states (r²SCAN, HSE06) (5 atoms): 311 s on 16 vCPUs (AMD EPYC)."]}